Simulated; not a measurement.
{"property": "XPS core-level shifts at a defect", "host": "zinc-blende CdTe", "formula": "CdTe", "space_group": "F-43m", "defect": "In on a site of Cd next to a vacancy of Te", "symbol": "In_Cd–v_Te(-1)", "charge": -1, "series": ["Core-level shifts of In in zinc-blende CdTe", "Core-level shifts of the host's atoms around a guest on a site of Cd next to a vacancy of Te in zinc-blende CdTe"], "method": "Every value is calculated by DFT, and not measured, in the plane-wave PAW program VASP 6.6.1. The cell has 216 sites, on a lattice from r²SCAN in our DFT code, with one mean-value k-point, a cutoff of 320 eV and the PAW files Cd, In_d and Te_GW. The start is the lowest state of this charge in an earlier search of many sites, shapes and spins, in r²SCAN and HSE06. Its relaxation is in the meta-GGA r²SCAN, as a closed shell. That state's bonds, charges and core levels are used to choose at most three atoms, within 5.5 Å of the defect. On that structure, r²SCAN, the screened hybrid HSE06 and the GGA PBEsol give each one's binding energy as the difference of two total energies (ΔSCF), without and with a whole core hole. Its electron leaves the cell, the valence electrons relax, and the atoms and the other core electrons are held. The hole has no spin, and there is no spin–orbit coupling. Such an energy holds a constant of the PAW file, so only its shift is given, from a reference in the same supercell. Our own code aligns each cell with the perfect one by its far atoms' core levels, and takes out the potential of a charged defect's images, as Kumagai and Oba's point charges (Phys. Rev. B 89, 195205) in the crystal's calculated static permittivity. Bader charges are from critic2, with the smooth valence density summed in the whole density's basins, so they can differ from all-electron ones. The warm-ups start from neutral atoms' density, which in a charged cell draws a harmless warning from VASP's mixer (BRMIX).", "definitions": "A positive shift is to a higher binding energy. It's that between two peaks of one sample, with one Fermi level, in the limit of few defects. A defect that moves the Fermi level also moves all the peaks together, which isn't counted. A charged defect's own potential is counted, with no screening by free carriers or by a nearby defect of the other sign. The initial-state part is from the Kohn–Sham core level in the ground state, and the screening part is the rest, which is negative where the electrons screen the hole better than at the reference. The final state is the one that an SCF with a closed shell reached, and there are no satellites, widths or intensities. Few atoms lie beside a dilute defect, so a shift doesn't show that its peak could be seen. A small v is a vacancy.", "lab_check": "This method missed its lab check, whose mark was a mean miss of 25%. On 36 shifts of a host's atom with one or two known bonds changed, r²SCAN's mean miss was 0.63 eV, or 56% of the measured shifts' mean size (59% in HSE06 and 52% in PBEsol). Of the 34 that were measured at 0.3 eV or more, it gave 33 the right sign and 1 almost no shift, but it gave the smaller shift of Si–H in silicon the wrong sign. All are lines of O, C, Si, Ge or As, so no metal's line was checked, and none was measured at a lone defect in a bulk crystal. They are of the same bond at a surface, at an interface or in a film, where its strain, screening and charge differ. Our shift was too large in 13 of the 14 where our defect was charged (mostly O–H), and too small in 15 of the 22 where it was neutral. On 6 shifts between two forms of a guest, mostly in heavily doped or implanted samples, r²SCAN's mean miss was 2.55 eV (89%), with every sign right. Most of that miss is from two shifts in SiO₂ between forms of opposite charge, which it made about 2.5 times too large.", "known_error": "In our tests in r²SCAN, a cell about twice as large moved 35 shifts at 16 charged defects by a mean 0.02 eV (1.5% of their mean size) and at most 0.08, and 12 shifts at 6 neutral ones by a mean 0.04 eV (6%) and at most 0.15, at a deep defect in silicon. A cutoff of 600 eV with harder PAW files for the light elements moved 20 shifts by a mean 0.01 eV (0.7%). Like atoms' core levels in the perfect cells differ by up to 0.04 eV, and mostly by under 0.01, so a shift of under 0.1 eV means little. Searching 61 defects again, with three times the random moves, found a lower state at 7 of their 183 stable charges (4%).", "notes": ["Any electrons in the empty site are counted in its neighbours' Bader charges, and can be shared out unevenly among like atoms, so only their sum is reliable."], "lines": [{"line": "In 3d", "atom": "In1", "which": "the defect's own In", "neighbours_in_r²SCAN": "3 Te at 3.10 to 3.16 Å and 2 Cd at 3.66 Å", "Bader_charge_in_r²SCAN_e": 0.43, "against": "the line of In_Cd(+1) in the same crystal", "shift_eV": {"r²SCAN": -1.49, "HSE06": -1.5, "PBEsol": -1.34}, "agreement_between_methods": "The three methods agree on the sign. They span 0.16 eV, or 11% of their mean size.", "parts_in_r²SCAN_eV": {"initial_state": -1.67, "screening": 0.18}, "alignment_and_images_included_in_r²SCAN_eV": -0.41, "reference_sites_in_r²SCAN": [{"neighbours": "4 Te at 2.83 Å", "Bader_charge_e": 0.83}]}, {"line": "Cd 3d", "atom": "Cd2", "which": "the Cd whose bonds the defect changes most, or one of several such, which is on or near a site of its own, 2.1 Å from the nearest part of the defect", "neighbours_in_r²SCAN": "1 Cd at 2.78 Å and 3 Te at 2.95 to 3.24 Å", "Bader_charge_in_r²SCAN_e": 0.37, "against": "the line of Cd in the perfect crystal", "shift_eV": {"r²SCAN": -0.64, "HSE06": -0.66, "PBEsol": -0.58}, "agreement_between_methods": "The three methods agree on the sign. They span 0.08 eV, or 13% of their mean size.", "parts_in_r²SCAN_eV": {"initial_state": -0.53, "screening": -0.11}, "alignment_and_images_included_in_r²SCAN_eV": -0.2, "reference_sites_in_r²SCAN": [{"neighbours": "4 Te at 2.84 Å", "Bader_charge_e": 0.6}]}, {"line": "Te 3d", "atom": "Te5", "which": "the Te whose bonds the defect changes most, or one of several such, which is on or near a site of its own, 3.1 Å from the nearest part of the defect", "neighbours_in_r²SCAN": "3 Cd at 2.80 to 2.83 Å and 1 In at 3.10 Å", "Bader_charge_in_r²SCAN_e": -0.63, "against": "the line of Te in the perfect crystal", "shift_eV": {"r²SCAN": -0.49, "HSE06": -0.52, "PBEsol": -0.45}, "agreement_between_methods": "The three methods agree on the sign. They span 0.07 eV, or 14% of their mean size.", "parts_in_r²SCAN_eV": {"initial_state": -0.43, "screening": -0.06}, "alignment_and_images_included_in_r²SCAN_eV": -0.2, "reference_sites_in_r²SCAN": [{"neighbours": "4 Cd at 2.84 Å", "Bader_charge_e": -0.6}]}], "structure_in_r²SCAN": {"shape": "One In lies 0.80 Å from a 4-fold site of Cd, with 3 Te at 3.10 to 3.16 Å and 2 Cd at 3.66 Å. A 4-fold site of Te is empty, 2.07 Å from the In. Of the host's other atoms, these have drawn together: Cd–Cd from 4.64 to 2.78 Å.", "largest_force_eV_per_Å": 0.03, "triplet_above_the_closed_shell_at_this_structure_and_k_point_eV": 1.06, "nearest_and_most_shifted_atoms": {"columns": "atom, x, y and z (Å from the defect's middle), Bader charge (e), and initial-state shift (eV; Cd 3d, In 3d and Te 3d) from its own site in the perfect crystal, or for one of the defect's own atoms from its reference", "rows": ["In1 0.674 -0.555 0.553 +0.43 -1.67", "Cd2 -2.317 1.553 0.399 +0.37 -0.53", "Cd3 -2.309 -0.413 -1.569 +0.37 -0.53", "Te4 2.618 -2.732 -0.482 -0.63 -0.43", "Te5 2.615 0.484 2.731 -0.63 -0.43", "Te6 -0.574 -2.606 2.609 -0.63 -0.40", "Cd7 1.290 2.488 -2.485 +0.57 +0.23", "Te8 -0.810 3.540 2.464 -0.61 -0.29", "Te9 -0.808 -2.463 -3.539 -0.61 -0.27", "Cd10 4.275 -1.167 -2.112 +0.59 -0.19", "Cd11 4.273 2.115 1.168 +0.59 -0.20", "Te12 -3.919 0.557 2.675 -0.61 -0.41", "Te13 -3.919 -2.674 -0.554 -0.61 -0.41", "Cd14 0.943 -4.248 -2.190 +0.59 -0.29", "Cd15 0.941 2.195 4.248 +0.59 -0.30", "Te16 -3.964 3.809 -0.545 -0.60 -0.38"]}, "references": {"In_Cd(+1)": "One In lies on a 4-fold site of Cd, with 4 Te at 2.83 Å."}, "primitive_cell_Å": ["3.2787 -3.2787 0.0000", "-3.2787 0.0000 -3.2787", "3.2787 3.2787 0.0000"], "supercell_matrix": [[-3, -6, -3], [-3, 0, 3], [-3, 0, -3]], "nearest_image_Å": 19.7}, "run_times": ["r²SCAN relaxation in VASP, with core levels and a triplet's single point, 2 runs (215 to 216 atoms): 1,960 to 5,296 s each on 16 vCPUs (AMD EPYC, Intel Xeon).", "r²SCAN relaxation of the perfect cell in VASP, with core levels (216 atoms): 1,719 s on 16 vCPUs (AMD EPYC).", "r²SCAN single point in VASP, and its Bader charges in critic2, 3 runs (215 to 216 atoms): 1,731 to 2,111 s each on 16 vCPUs (AMD EPYC, Intel Xeon).", "r²SCAN single points without a core hole and with each, in VASP, from a semilocal warm-up, 4 runs (215 to 216 atoms): 1,744 to 5,191 s each on 16 vCPUs (Intel Xeon).", "HSE06 single point without a core hole, in VASP, from a semilocal warm-up, 3 runs (215 to 216 atoms): 5,432 to 6,246 s each on 16 vCPUs (AMD EPYC, Intel Xeon).", "HSE06 single point with a core hole, in VASP, from a semilocal warm-up, 6 runs (215 to 216 atoms): 4,794 to 8,454 s each on 16 vCPUs (AMD EPYC, Intel Xeon).", "PBEsol single points without a core hole and with each, in VASP, from a semilocal warm-up, 4 runs (215 to 216 atoms): 1,020 to 3,162 s each on 16 vCPUs (AMD EPYC, Intel Xeon).", "PBEsol single point without a core hole, in VASP, from a semilocal warm-up (216 atoms): 646 s on 16 vCPUs (Intel Xeon)."]}